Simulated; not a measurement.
{"material": "amorphous Ga₃₉Sn₃₉Zn₂₂ oxide", "nominal_atomic_percent": {"Ga": 15.09, "O": 61.32, "Sn": 15.09, "Zn": 8.51}, "how_its_cells_were_made": "The learned potential PET-MAD-S 1.6 cooled 6 melts of about 100 atoms (starting temperature 3300 to 3500 K) at 73 to 78 K/ps, with its pressure corrected to DFT's, to 45% of their starting temperature, and then to 300 K in a few ps. VASP, in r²SCAN+rVV10 without spin, then relaxed each glass's atoms and volume at 0 K. Springs kept the hot anions from pairing. So fast a quench leaves more disorder than a real glass has, and the composition may really crystallise or unmix.", "cell": "Number 6 of 6. One cell's values scatter about the glass's.", "atoms_in_the_cell": {"Ga": 14, "O": 60, "Sn": 15, "Zn": 9}, "structure": {"method": "A learned potential's quench, last relaxed in r²SCAN+rVV10 by our DFT code.", "cubic_cell_side_angstrom": 10.462, "positions_angstrom": {"Ga": [[4.58, 6.48, 1.22], [6.28, 5.17, 3.23], [4.57, 6.34, 8.57], [0.1, 1.75, 6.69], [8.81, 5.3, 0.4], [3.06, 3.74, 2.35], [1.09, 4.47, 6.97], [2.46, 4.57, 9.63], [0.27, 4.5, 2.69], [1.65, 10.27, 9.36], [9.04, 4.7, 5.14], [8.1, 9.68, 5.12], [3.54, 8.63, 6.05], [3.68, 1.82, 0.51]], "O": [[9.39, 3.51, 3.67], [0.36, 0.88, 10.27], [9.34, 1.62, 8.06], [2.86, 5.75, 8.15], [4.4, 2.24, 5.07], [6.7, 8.34, 4.91], [1.36, 0.07, 2.57], [5.19, 7.42, 9.97], [8.84, 4.34, 9.23], [9.95, 6.2, 1.87], [1.89, 7.69, 6.29], [6.7, 3.13, 6.66], [7.33, 4.53, 1.31], [8.45, 9.84, 10.23], [8.14, 5.67, 6.51], [0.08, 5.76, 4.45], [1.55, 2.14, 5.51], [2.32, 10.01, 5.12], [6.81, 1.21, 2.06], [8.5, 6.9, 10.03], [6.17, 9.29, 1.08], [0.7, 8.77, 0.41], [8.22, 2.07, 0.16], [5.96, 9.97, 9.18], [2.49, 4.78, 5.71], [4.29, 5.19, 10.19], [3.69, 2.83, 7.53], [5.41, 5.37, 5.0], [6.04, 6.83, 2.28], [5.36, 2.18, 10.27], [3.62, 7.7, 4.34], [5.73, 5.23, 7.67], [1.46, 3.11, 3.04], [1.54, 0.63, 7.64], [4.66, 10.05, 3.31], [1.13, 7.9, 3.3], [7.97, 5.86, 3.94], [2.03, 5.5, 2.6], [4.39, 10.17, 6.65], [2.58, 3.31, 0.52], [9.42, 8.37, 5.23], [1.38, 6.1, 10.15], [10.01, 3.59, 6.33], [10.4, 8.7, 7.98], [9.94, 0.57, 5.31], [3.12, 0.23, 10.44], [4.61, 4.77, 2.23], [7.83, 10.2, 6.93], [7.23, 7.8, 7.91], [6.63, 3.3, 3.52], [2.67, 8.72, 8.88], [9.55, 1.24, 2.45], [0.19, 6.0, 7.54], [1.16, 3.53, 8.65], [4.77, 7.58, 7.02], [9.98, 3.81, 1.03], [3.98, 2.06, 2.34], [8.83, 8.92, 2.53], [3.27, 7.89, 1.49], [7.07, 0.7, 4.64]], "Sn": [[1.34, 7.13, 1.36], [2.06, 6.39, 4.61], [9.37, 7.3, 3.54], [5.51, 1.48, 3.57], [6.73, 0.69, 0.16], [6.45, 6.74, 6.14], [8.16, 2.76, 2.18], [9.97, 10.1, 1.29], [2.82, 9.29, 3.23], [3.12, 1.23, 6.4], [1.45, 7.28, 8.33], [4.83, 3.87, 6.28], [0.59, 1.49, 3.81], [9.96, 2.7, 9.69], [7.07, 8.25, 10.0]], "Zn": [[6.07, 8.65, 2.98], [7.57, 4.28, 7.88], [9.02, 6.97, 7.9], [0.55, 9.26, 6.03], [5.65, 3.97, 0.47], [4.23, 9.15, 10.2], [6.05, 9.47, 7.32], [7.39, 1.5, 6.41], [9.15, 10.13, 8.39]]}}, "density": {"method": "The volume that VASP's r²SCAN+rVV10 gave after the learned potential's quench.", "known_error": "It was 4% from the measured density (root mean square) in 45 oxide glasses and dense films.", "g_per_cm3": 6.24}, "thermal_conductivity": {"method": "Calculated by the harmonic theory of Allen and Feldman, in r²SCAN+rVV10 without spin, by our plane-wave PAW DFT code. That relaxed the cell's atoms again at its volume, to 0.003 eV/Å, and found its force constants by perturbation theory, at 500 eV and Γ. They were interpolated to 4×4×4 wavevectors, with the long-ranged forces of the Born charges. A mode's diffusivity sums its couplings to the others by the heat flux, and we gave that sum's delta function a Gaussian's standard deviation of 1.1 meV, which is four spacings of the lower half of the modes. The modes have Bose–Einstein statistics, and the structure is frozen at every temperature. Anharmonicity, the long free paths of sound waves, any electrons' heat and a film's interfaces are left out.", "known_error": "It usually reads low, and it failed its check on films. For about 55 bulk oxide glasses at room temperature, it gave a median 0.8 of the measured value, and 0.65 to 1.1 for eight in ten. About a quarter of those were measured as diffusivities, which we multiplied by our own heat capacities. For 19 oxide and nitride films the median was 0.8 too, but that range was 0.5 to 1.6, and it predicted the changes between one laboratory's films no better than assuming none. In–Zn and In–Ga–Zn oxides read 0.45 to 0.75, and no oxide of Hf or Zr could be checked. Other temperatures are nearly unchecked, and the cold values can be much lower still, as Si₃N₄'s was at 100 K.", "at_300_k_w_per_m_k": 0.876, "along_x_y_and_z_at_300_k_w_per_m_k": [0.842, 0.976, 0.811], "by_temperature_w_per_m_k": {"100 K": 0.454, "150 K": 0.62, "200 K": 0.737, "250 K": 0.819, "300 K": 0.876, "400 K": 0.947, "500 K": 0.986, "600 K": 1.01}}, "dielectric_response": {"method": "Perturbation theory in r²SCAN+rVV10 by our DFT code, on a shifted 2×2×2 mesh, with the ions' part from the harmonic modes at Γ. One soft mode can dominate that part in a cell.", "known_error": "These weren't themselves checked against measurements. In 356 oxide cells both constants were a median 2% above those of a method in VASP, whose static constant erred by about 25% against measured oxides. That one was 1.6 to 1.8 times too high for five of nine films with much La or Zr, and only 0.4 to 0.6 of the four highest measured constants, those of Nb₂O₅, SrTa₂O₆, LaLuO₃ and a bismuth borate.", "electronic_dielectric_constant": 4.14, "static_dielectric_constant": 15.2, "mean_born_charges_e": {"Ga": 3.1, "O": -2.07, "Sn": 4.08, "Zn": 2.19}}, "run_times": ["r²SCAN+rVV10 relaxation, perturbation theory with a field and Allen–Feldman sums in our DFT code (98 atoms): 672 s on 16 vCPUs (AMD EPYC)."]}